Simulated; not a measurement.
{"material": "amorphous Zr₇₃La₂₇ oxide", "family": "amorphous high-κ oxides", "design": {"base": "Zr", "second": "La", "second_percent": 27, "third": null, "third_percent": 0, "fourth": null, "fourth_percent": 0, "nitrogen": 0}, "nominal_atomic_percent": {"La": 9.42, "O": 65.1, "Zr": 25.48}, "method": "One cell of this glass, which learned potentials quenched from the melt and DFT then relaxed. One cell's values scatter about the glass's. Springs kept the hot anions from pairing. So fast a quench leaves more disorder than a real glass has, and the composition may really crystallise or unmix. VASP then calculated the cells in r²SCAN+rVV10 at one k-point, without spin. A cell counts as relaxed if no force is over 0.15 eV/Å. A learned potential proposes how the ions follow a strain or a field, and directions in which it slides are pinned. That can leave one cell's modulus a fifth too high. The moduli are Voigt's averages, an upper bound. Neighbours are counted within 1.32 times the cation's usual distance to its three nearest anions, and their means are over the cations. The mean bond length averages each kind of bond's median. The formation energy is from the elements' crystals and molecules, whose runs had their own cutoff and k-meshes, with no correction. The electrons' responses are plain r²SCAN's. The spectrum is of independent electrons on a finer mesh, with the empty bands raised by HSE06's shift. Tauc's line is fitted where α is 30,000 to 200,000 per cm, and no gap is given where it ends well below the cells' lowest transitions. The index is at 633 nm, from ε∞ in a finite field, with that spectrum's dispersion.", "check_against_measurements": {"summary": "Against measurements on dense films and bulk glasses of oxides and oxynitrides, this method's mean error, and its root-mean-square error in a change, were: density 1% low and 5% (45 cases); Young's modulus 18% low and 21% (29 cases); index 1% high and 3% (34 cases); dielectric constant κ 3% low and 37% (76 cases); Tauc gap 13% low and 23% (31 cases, and 1 with no value). Over amorphous materials of all sorts, they were 1% high and 2% for 50 bond lengths, and 1% high and 13% for 53 coordination numbers. No formation energy or thermal conductivity was compared.", "properties": {"density": {"bar": "met", "least_change_taken_as_resolved": "12%"}, "Young's modulus": {"bar": "missed, with an error in a change of 21% (23% among films), against a bar of 11% and 64% for predicting no change", "least_change_taken_as_resolved": "26%"}, "refractive index": {"bar": "missed, with an error in a change of 4.1% among films, against a bar of 3.5% and 19% for predicting no change", "least_change_taken_as_resolved": "7%"}, "dielectric constant κ": {"bar": "missed, with an error in a change of 37% (45% among films), against a bar of 15% and 90% for predicting no change", "least_change_taken_as_resolved": "57%"}, "Tauc gap": {"bar": "missed, with an error in a change of 23%, against a bar of 9% and 39% for predicting no change", "least_change_taken_as_resolved": "26%"}, "mean bond length": {"bar": "missed, with an error in a change of 2.7% among films, against a bar of 2% and 22% for predicting no change", "least_change_taken_as_resolved": "4%"}, "mean coordination number": {"bar": "missed, with an error in a change of 13% (15% among films), against a bar of 10% and 69% for predicting no change", "least_change_taken_as_resolved": "17%"}}}, "known_limit": "In the comparison with measurements, five of nine films with much La or Zr had a calculated κ of 1.6 to 1.8 times the measured one, though two of LaLuO₃ had a third too little. So a rise in κ that comes from adding either may not be real.", "atoms_in_the_cell": {"La": 10, "O": 65, "Zr": 25}, "density_g_per_cm3": 5.752, "youngs_modulus_gpa": 117.261, "mean_coordination": 6.657, "mean_bond_length_angstrom": 2.254, "formation_energy_ev_per_atom": -3.727, "bulk_modulus_gpa": 103.978, "shear_modulus_gpa": 44.687, "failures": [], "structure_from_the_learned_potential": {"cubic_cell_side_angstrom": 11.051, "positions_angstrom": {"La": [[10.525, 11.013, 5.222], [2.811, 3.289, 8.824], [2.154, 8.761, 2.376], [1.08, 3.571, 5.517], [0.057, 2.173, 2.042], [5.983, 5.597, 3.211], [3.196, 1.452, 3.704], [0.331, 6.871, 7.504], [7.713, 1.935, 3.394], [5.902, 9.899, 4.672]], "O": [[10.433, 4.605, 6.808], [8.251, 3.55, 7.554], [4.35, 9.522, 8.392], [6.905, 4.044, 4.781], [3.948, 1.97, 1.529], [6.31, 0.178, 10.961], [6.943, 10.836, 2.551], [0.973, 1.518, 4.415], [9.932, 7.112, 0.499], [10.977, 9.381, 1.612], [8.947, 0.176, 6.884], [3.883, 11.016, 5.353], [1.967, 8.709, 4.736], [6.752, 5.442, 10.905], [5.836, 3.018, 7.571], [4.468, 9.611, 2.649], [1.788, 5.818, 6.06], [2.235, 4.687, 0.319], [7.48, 8.517, 1.589], [4.483, 8.355, 6.045], [9.808, 8.52, 6.674], [9.689, 1.738, 9.287], [6.328, 1.354, 5.353], [4.253, 1.83, 10.134], [9.558, 3.985, 3.483], [10.239, 10.226, 9.021], [8.147, 5.814, 1.899], [7.051, 0.322, 8.542], [9.538, 7.908, 3.212], [2.969, 0.573, 8.414], [6.993, 2.826, 10.376], [4.773, 4.293, 9.814], [8.898, 2.157, 0.994], [10.401, 4.502, 0.98], [4.571, 5.041, 1.32], [1.02, 6.338, 2.12], [7.096, 8.834, 6.756], [2.068, 8.411, 7.611], [1.614, 3.647, 3.098], [4.015, 10.164, 10.866], [1.411, 10.166, 10.308], [8.448, 9.772, 4.482], [1.022, 10.861, 6.952], [6.665, 7.513, 4.474], [0.716, 2.479, 7.813], [4.268, 3.751, 3.831], [0.572, 4.923, 9.188], [8.829, 4.706, 9.768], [3.443, 6.692, 9.076], [8.614, 8.307, 9.623], [1.348, 1.856, 10.438], [9.713, 0.579, 3.03], [3.11, 7.553, 0.429], [1.917, 0.328, 2.009], [3.501, 6.612, 3.413], [3.188, 3.082, 6.421], [0.795, 7.614, 9.856], [5.813, 7.955, 10.912], [9.013, 10.456, 0.364], [6.112, 6.247, 8.557], [9.01, 2.295, 5.455], [7.857, 6.155, 6.358], [4.808, 5.656, 5.853], [9.912, 6.111, 4.774], [6.691, 3.461, 1.89]], "Zr": [[8.334, 4.107, 0.664], [4.645, 6.277, 10.573], [10.561, 9.069, 10.731], [2.932, 10.122, 6.846], [0.639, 0.608, 8.781], [2.706, 5.041, 2.286], [5.196, 3.168, 0.5], [5.042, 0.141, 9.266], [8.977, 9.773, 2.423], [4.99, 3.639, 5.735], [7.82, 7.208, 0.104], [2.81, 8.542, 9.631], [7.58, 1.685, 6.873], [8.813, 4.453, 5.487], [6.801, 4.374, 8.904], [3.054, 7.136, 5.311], [10.062, 5.96, 2.692], [10.152, 3.614, 8.549], [8.636, 7.79, 5.084], [5.778, 9.696, 1.171], [2.738, 0.705, 0.252], [8.21, 0.975, 10.505], [0.634, 5.841, 11.003], [6.037, 7.075, 6.743], [8.572, 9.554, 7.937]]}}, "structure_relaxed_by_dft": {"cubic_cell_side_angstrom": 11.078, "positions_angstrom": {"La": [[10.577, 0.068, 5.206], [2.637, 3.505, 9.129], [2.127, 8.837, 2.299], [1.359, 3.602, 5.56], [0.123, 2.212, 2.053], [5.997, 5.57, 3.287], [3.302, 1.109, 3.648], [0.323, 6.88, 7.455], [7.773, 1.944, 3.432], [6.008, 9.936, 4.714]], "O": [[10.533, 4.554, 6.726], [8.266, 3.626, 7.513], [4.401, 9.521, 8.43], [6.866, 3.995, 4.864], [3.812, 2.014, 1.506], [6.327, 0.167, 10.98], [6.972, 10.891, 2.546], [1.102, 1.604, 4.322], [9.903, 7.152, 0.446], [10.964, 9.404, 1.605], [9.066, 0.156, 6.913], [4.055, 0.042, 5.568], [2.113, 8.879, 4.706], [6.759, 5.464, 10.92], [5.931, 2.842, 7.648], [4.451, 9.819, 2.697], [1.768, 5.956, 5.945], [2.152, 4.781, 0.232], [7.496, 8.597, 1.568], [4.532, 8.384, 6.082], [9.851, 8.497, 6.669], [9.585, 1.725, 9.199], [6.548, 1.178, 5.381], [4.238, 1.798, 10.15], [9.353, 4.013, 3.397], [10.344, 10.203, 8.989], [8.121, 5.887, 1.896], [7.106, 0.243, 8.559], [9.55, 7.92, 3.18], [2.861, 0.388, 8.598], [6.973, 2.803, 10.472], [4.774, 4.283, 9.911], [8.95, 2.175, 0.996], [10.378, 4.555, 0.996], [4.516, 5.004, 1.396], [0.953, 6.537, 1.979], [7.176, 8.813, 6.726], [2.101, 8.385, 7.622], [1.366, 4.026, 3.121], [4.048, 10.156, 10.898], [1.422, 10.096, 10.413], [8.54, 9.813, 4.474], [1.095, 10.903, 6.873], [6.706, 7.529, 4.425], [0.716, 2.453, 7.848], [4.042, 3.279, 4.245], [0.483, 4.943, 9.163], [8.832, 4.602, 9.814], [3.478, 6.679, 9.144], [8.607, 8.342, 9.625], [1.255, 1.818, 10.503], [9.79, 0.6, 3.006], [3.166, 7.564, 0.471], [1.887, 0.243, 1.937], [3.507, 6.651, 3.367], [3.238, 3.562, 6.926], [0.79, 7.621, 9.85], [5.81, 7.965, 10.952], [9.052, 10.495, 0.323], [6.141, 6.127, 8.464], [9.111, 2.292, 5.471], [7.909, 6.168, 6.285], [4.861, 5.702, 5.704], [9.964, 6.112, 4.752], [6.649, 3.461, 1.943]], "Zr": [[8.315, 4.115, 0.727], [4.658, 6.274, 10.665], [10.58, 9.101, 10.733], [2.986, 10.084, 6.874], [0.703, 0.57, 8.728], [2.556, 5.239, 2.182], [5.162, 3.134, 0.537], [5.078, 0.137, 9.284], [9.019, 9.812, 2.41], [4.98, 3.639, 5.935], [7.8, 7.254, 0.099], [2.839, 8.539, 9.654], [7.685, 1.652, 6.917], [8.863, 4.452, 5.463], [6.822, 4.303, 8.965], [3.106, 7.216, 5.261], [10.062, 5.978, 2.686], [10.142, 3.585, 8.483], [8.691, 7.809, 5.067], [5.781, 9.757, 1.193], [2.713, 0.656, 0.171], [8.231, 1.003, 10.539], [0.469, 5.895, 10.961], [6.088, 7.066, 6.708], [8.616, 9.575, 7.952]]}}, "run_times": ["melt and quench on the learned potential PET-MAD-S 1.6 (with VASP's single points, to correct its pressure), 6 runs (98 to 103 atoms): 4,768 to 8,440 s each on 4 vCPUs (AMD EPYC, Intel Xeon).", "r²SCAN+rVV10 relaxation in VASP, 6 runs (98 to 103 atoms): 435 to 1,956 s each on 16 vCPUs (AMD EPYC, Intel Xeon).", "r²SCAN response to a field in VASP, 4 runs (98 to 103 atoms): 1,866 to 3,493 s each on 16 vCPUs (AMD EPYC, Intel Xeon).", "r²SCAN+rVV10 force constants in VASP, 4 runs (98 to 103 atoms): 763 to 2,408 s each on 16 vCPUs (AMD EPYC, Intel Xeon).", "r²SCAN+rVV10 elastic constants in VASP, 6 runs (98 to 103 atoms): 1,542 to 2,430 s each on 16 vCPUs (AMD EPYC).", "HSE06 levels in VASP, 4 runs (98 to 103 atoms): 338 to 695 s each on 16 vCPUs (AMD EPYC).", "r²SCAN optical spectrum in VASP, 4 runs (98 to 103 atoms): 948 to 1,513 s each on 16 vCPUs (AMD EPYC, Intel Xeon)."]}